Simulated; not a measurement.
{"formula": "C12H28N6NiS2", "space_group": "P-1", "property": "band gap and magnetic moments under pressure", "method": {"name": "r²SCAN+rVV10, from cells of slightly less and more volume with the shape and atoms relaxed, at 0 K", "program": "dft", "known_error": "In our tests of r²SCAN on nine mostly stiff crystals without moments, the gap's dE/d ln V was on average 1.0 eV from the measured one and its dE/dP 7 meV per GPa, though a soft crystal's error per GPa can be many times that, and those tests say nothing of a magnet's slopes."}, "notes": ["Its molecules, chains or layers are only weakly bound to one another, so the modulus, and any slope per GPa, is rough.", "The remaining notes are on the crystal's structure and ground state.", "Without a U, the gap in r²SCAN+rVV10 of a compound with moments on an open d shell can be several times too narrow.", "r²SCAN+rVV10 can choose the wrong magnetic order, or give one to a crystal that really has none."], "caution": "Some of these results are doubtful; see the notes after them.", "structure": {"cell": {"a": 6.819, "b": 7.492, "c": 9.441, "alpha": 105.22, "beta": 105.84, "gamma": 105.49}, "sites": [["N", "2i", 0.0377, 0.7273, 0.973], ["N", "2i", 0.1807, 0.1117, 0.2762], ["N", "2i", 0.2752, 0.1113, 0.9614], ["H", "2i", -0.0106, 0.8569, 0.3012], ["H", "2i", 0.0717, 0.8477, 0.6513], ["H", "2i", 0.0458, 0.5196, 0.4063], ["H", "2i", 0.1315, 0.502, 0.8527], ["H", "2i", 0.1063, 0.3683, 0.0346], ["H", "2i", 0.1544, 0.744, 0.0747], ["H", "2i", 0.1941, 0.2984, 0.4907], ["H", "2i", 0.2516, 0.7399, 0.8519], ["H", "2i", 0.2346, 1.0095, 0.4674], ["H", "2i", 0.2505, 0.8587, 0.2962], ["H", "2i", 0.2371, 0.5073, 0.3177], ["H", "2i", 0.4403, 0.3382, 0.2713], ["H", "2i", 0.4797, 0.1121, 0.2569], ["H", "2i", 0.5046, 0.2728, 0.4431], ["Ni", "1a", 0, 0, 0], ["C", "2i", 0.0985, 0.6342, 0.842], ["C", "2i", 0.079, 0.4201, 0.3159], ["C", "2i", 0.0925, 0.2446, 0.3642], ["C", "2i", 0.1612, 0.9484, 0.3377], ["C", "2i", 0.3695, 0.1985, 0.8983], ["C", "2i", 0.4151, 0.2161, 0.3147], ["S", "2i", 0.509, 0.6846, 0.1948]], "relaxed_in": "r²SCAN+rVV10", "starting_structure": "a measured one from the Crystallography Open Database"}, "values": {"gap_slope_with_pressure_meV_per_GPa": -92.1, "gap_slope_with_log_volume_eV": 1.06, "least_direct_gap_slope_with_log_volume_eV": -0.4, "log_moment_slope_with_log_volume": null, "hydrostatic_bulk_modulus_GPa": 11.5}, "ground_state": {"method": "r²SCAN+rVV10", "program": "dft", "energy_above_hull_meV_per_atom": 129, "band_gap_eV": 2.46, "magnetic_order": "ferromagnetic", "kind_of_order_is_decided_in_this_method": false}, "notes_on_the_results": {"notes": ["With 2% less and more volume (steps of 0.02 in ln V), and the shape and atoms relaxed, in the same magnetic order, the pressure changes by +0.25 and −0.21 GPa, which is a bulk modulus of 11.5 GPa. Each 1% of volume changes a by 0.36%, b by 0.38% and c by 0.33%, and the angles too.", "The r²SCAN+rVV10 gap changes by −22 meV when squeezed and by +20 meV when stretched, so dE/d ln V is 1.06 eV and dE/dP is −92.1 meV per GPa.", "The least direct gap changes by +8 meV when squeezed and by −8 meV when stretched, so its dE/d ln V is −0.40 eV and its dE/dP is 35.0 meV per GPa.", "The moments are too weak for a slope, at 0.044 μB per atom. From the squeezed cell to the stretched one, the integral of the spin density's size is 0.044, 0.044 and 0.045 μB per atom.", "A slope of under 1 eV in the volume is within the method's error, so even its sign is unsure.", "The remaining notes are on the crystal's structure and ground state.", "The crystal's relaxation moved far from the starting structure.", "Its volume ends 11% smaller and its cell's b ends 9% shorter than in the measured structure from which it began. The calculation leaves out thermal and zero-point expansion.", "The magnetic order is undecided, since the lowest states are too close to rank with confidence.", "The gap depends on the order: in r²SCAN+rVV10 and on the same k-points, another state, with opposed spins and no net moment, has a gap that is 0.08 eV wider."]}, "run_times": {"this_property": ["r²SCAN+rVV10 relaxation in a fixed cell, 11 runs (49 atoms, 120 k-points, spin-polarised): from 56 s (1 step) to 4.8 min (7 steps) on 16 vCPUs (Intel Xeon), summing to 26 min.", "r²SCAN+rVV10 single point with band energies, 3 runs (49 atoms, 120 k-points, spin-polarised): from 78 s (bands at 82 k-points) to 96 s (bands at 81 k-points) on 16 vCPUs (Intel Xeon), summing to 4.2 min.", "Together these used 8.2 vCPU-hours."]}}